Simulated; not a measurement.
{"material": "amorphous SiO₂/largely crystalline HfO₂ with an oxide layer of 50% Pa and 50% Ti, at 3.6×10¹⁴ cations/cm²", "family": "thinner and thicker dipole layers between amorphous silica and largely crystalline hafnia", "design": {"dopant": "Pa", "codopant": "Ti", "share": 50, "cations": 4}, "added_cations_1e14_per_cm2": {"Pa": 1.81, "Ti": 1.81}, "method": "Learned potentials made this structure. NEP89 quenched the two films, and PET-MAD relaxed them, and then, with every mass set to 25 u, melted the middle of the stack at 5000 K, held it at 3200 K for 4.5 ps, cooled it to 1400 K in 9 ps and then to 100 K, and relaxed it. r²SCAN at 500 eV (PAW, Γ point, dipole correction) then relaxed it for up to 12 steps, towards 0.12 eV/Å. Atoms tagged 0 stayed where the potentials put them, and those tagged 2 moved as one body. The undoped stacks' and crystalline oxides' values were calculated beforehand in the DFT code, with the same PAW files. A threshold shift is the vacuum step of a blank, which is the same stack with a layer of HfO₂, less this stack's. The blank's layer has as many cations as this one. What HSE06 adds to the blank is taken from a blank with eight. No cell was tested for whether bonds still join the silica to the hafnia.", "check_against_measurements": "At this dose the method failed its check. With La, Al and Y, mean shifts from the blank were 0.165 V off, where predicting no shift gives 0.166, though the three came out in the measured order. From the stack with no layer, which wasn't the check's zero, they were 0.05 V off. The measured values were interpolated or scaled from other doses, and the other elements and quantities are unchecked at this one. No measured shift was compared for Pa. Measured with Ti alone, in other stacks: about +0.25 V for 1 nm of its oxide (Maeng et al., Applied Physics Letters 96, 082905, 2010).", "limits": "There is no silicon channel, gate metal or fixed charge, and the layer was put at the interface by hand. The potentials have no explicit long-range electrostatics. PET-MAD's energies favour large dipoles more than r²SCAN's do, so it probably exaggerates differences between layers. The slab's free faces can set its gap. The melt's height is fixed by an assumed volume for each oxide, which the added thickness mostly repeats.", "note": "This is one small glass. Its step scatters from glass to glass by 0.6 to 1.2 V, depending on the layer, so only the mean of many is a prediction. A state's shares are as the DFT code divides it among the atoms, and another division would give other shares.", "zero_of_the_shifts": "The blank only adds HfO₂ to HfO₂, which should shift nothing, yet its vacuum step lies 0.21 ± 0.05 V from that of the stack with no layer, for an unknown cause. So the zero of these shifts is unsure by about that much, and those from the blank were mostly more negative than the measured ones. This layer's mean shift is negative from the blank and positive from the stack with no layer, so the calculation doesn't show which way it moves a threshold.", "threshold_shift_of_all_cells_V": {"mean": -0.113, "standard_error": 0.058, "cells": 128, "mean_from_the_stack_with_no_layer": 0.1}, "r2SCAN": {"vacuum_step_hafnia_less_silica_eV": -1.3, "slab_gap_eV": 2.852, "highest_filled_state_shares": {"Si": 0.0, "O": 0.93, "Hf": 0.06, "Ti": 0.0, "Pa": 0.0}, "lowest_empty_state_shares": {"Si": 0.0, "O": 0.12, "Hf": 0.02, "Ti": 0.0, "Pa": 0.86}, "threshold_shift_V": -0.102, "largest_force_left_eV_per_angstrom": 0.047, "dopants": {"Pa": {"effective_coordination_number": 5.22, "oxygen_bond_angstrom": 2.17, "share_of_its_oxygens_on_Si": 0.09, "share_of_its_oxygens_on_Hf": 0.82}, "Ti": {"effective_coordination_number": 3.89, "oxygen_bond_angstrom": 1.825, "share_of_its_oxygens_on_Si": 0.29, "share_of_its_oxygens_on_Hf": 0.43}}, "Si_O_Si_bridges": 44, "oxygens_on_one_Si": 8, "O_O_bonds": 0}, "structure_from_the_learned_potentials": {"cell_angstrom": [10.5, 10.5, 28.0], "elements": "Si O O Si Si Si Si O O Si Si O Si O O O O O O Si O O Si O O O O Si O Si O Si O O O O O O Si O O O Si O Si O Si Si O Si O Si Si O O Si O O O O O O O Si O Si O O O O O O O O O Hf Hf Hf O O O Hf O Hf O Hf O Hf Hf Hf O O O Hf O O Hf Hf O O Hf Hf O O O Hf O O Hf O O Hf O O O O O Hf Hf O O Hf O O Hf O O Hf Hf O O O O O O O O O O O Hf O O O Ti Pa O O O O O Ti O O O O Pa", "tags": "0001100000110101011101100110010111110111010011111000110111100100101010101212122222122221221121121121212111221112112121221122122221112112112111221111111111111", "positions_angstrom": [[0.76, 0.581, 5.914], [4.452, 4.374, 8.08], [8.65, 3.185, 6.803], [2.288, 3.569, 11.858], [9.957, 4.514, 10.588], [4.683, 7.5, 6.613], [5.706, 1.906, 6.006], [0.191, 9.733, 6.621], [2.17, 0.05, 5.262], [8.631, 1.666, 6.214], [6.002, 6.988, 10.511], [4.39, 7.007, 10.308], [9.533, 9.768, 7.763], [7.088, 6.958, 14.425], [4.379, 6.017, 6.001], [4.2, 5.792, 16.826], [1.183, 1.844, 6.839], [1.97, 8.286, 9.75], [6.604, 4.593, 15.542], [7.107, 4.268, 11.821], [5.341, 3.475, 5.742], [5.696, 10.207, 9.454], [6.271, 1.688, 13.003], [3.704, 10.429, 7.517], [3.813, 7.754, 7.969], [1.64, 0.111, 10.791], [10.171, 6.072, 11.013], [9.352, 4.511, 7.407], [2.787, 3.875, 6.103], [8.711, 6.91, 14.664], [4.206, 8.718, 5.623], [6.322, 5.561, 14.275], [10.333, 9.92, 9.131], [1.799, 9.875, 17.621], [6.145, 2.966, 11.956], [4.128, 10.181, 11.544], [7.197, 1.58, 5.464], [6.25, 8.404, 11.292], [3.166, 4.405, 9.157], [6.574, 0.464, 11.944], [8.646, 0.603, 7.456], [3.364, 4.151, 10.74], [1.56, 3.396, 7.051], [2.054, 3.38, 8.596], [3.129, 7.264, 9.318], [9.758, 1.766, 15.227], [10.486, 7.271, 12.069], [3.072, 0.803, 10.991], [1.498, 7.314, 12.661], [7.62, 7.162, 7.762], [9.89, 1.242, 5.221], [4.726, 0.668, 8.547], [5.685, 9.92, 11.083], [2.73, 2.004, 11.994], [8.622, 8.436, 7.759], [0.84, 9.347, 10.234], [7.004, 6.918, 9.238], [3.761, 1.398, 9.635], [2.279, 1.157, 15.352], [9.582, 4.357, 9.003], [0.354, 4.46, 6.772], [10.338, 8.697, 11.316], [4.675, 0.869, 5.287], [4.265, 4.461, 6.456], [0.763, 3.733, 11.199], [3.661, 10.243, 5.891], [2.426, 5.848, 9.04], [8.454, 5.859, 7.178], [9.381, 7.284, 13.233], [5.608, 1.663, 7.624], [4.763, 5.552, 13.997], [6.298, 7.531, 6.875], [10.187, 4.75, 19.196], [6.472, 1.532, 22.777], [9.969, 3.604, 16.952], [5.034, 1.531, 21.251], [3.197, 4.832, 15.095], [10.29, 5.026, 21.247], [6.146, 10.28, 20.964], [8.917, 5.025, 22.715], [3.62, 6.786, 20.772], [10.284, 1.53, 21.248], [7.382, 8.775, 18.996], [5.032, 8.532, 21.257], [3.618, 10.284, 20.769], [7.619, 10.279, 22.349], [8.878, 3.27, 20.764], [3.545, 6.652, 18.557], [7.622, 6.778, 22.349], [7.623, 3.275, 22.347], [10.067, 1.577, 18.908], [2.286, 4.989, 18.948], [3.661, 8.536, 22.729], [0.755, 5.217, 17.605], [7.593, 4.942, 18.888], [8.872, 6.78, 20.764], [3.458, 10.332, 18.579], [6.077, 1.566, 17.56], [1.22, 8.531, 22.776], [2.132, 3.799, 16.648], [2.369, 6.78, 22.354], [8.763, 3.261, 18.693], [6.155, 3.279, 20.956], [7.51, 3.017, 17.01], [6.767, 6.795, 17.38], [3.434, 3.371, 18.584], [0.906, 3.278, 20.956], [6.478, 5.027, 22.777], [8.48, 3.528, 15.27], [4.52, 0.274, 16.806], [4.836, 5.016, 19.163], [2.371, 3.278, 22.35], [2.04, 6.35, 15.188], [9.97, 8.67, 19.025], [0.898, 6.78, 20.963], [4.265, 8.526, 18.956], [0.896, 10.281, 20.963], [8.232, 7.0, 18.698], [2.367, 10.282, 22.353], [8.913, 8.53, 22.719], [1.792, 7.124, 17.72], [0.325, 8.439, 17.111], [3.662, 1.531, 22.725], [3.628, 3.277, 20.768], [6.103, 4.988, 17.47], [6.147, 6.781, 20.965], [1.226, 5.028, 22.776], [10.283, 8.531, 21.249], [5.038, 5.028, 21.252], [7.516, 1.988, 14.045], [7.389, 4.673, 13.359], [9.801, 6.64, 17.439], [8.869, 10.281, 20.762], [4.74, 1.478, 19.13], [2.425, 4.159, 13.349], [6.473, 8.53, 22.779], [4.956, 1.401, 13.94], [6.902, 9.743, 14.288], [1.22, 1.534, 22.778], [7.367, 0.188, 16.85], [8.541, 10.301, 18.672], [4.855, 3.179, 17.154], [3.666, 5.029, 22.721], [8.912, 1.525, 22.722], [3.872, 0.337, 15.016], [8.486, 10.331, 14.99], [0.918, 8.857, 15.127], [9.833, 10.29, 16.945], [7.444, 1.557, 19.065], [9.217, 5.412, 15.084], [8.571, 3.929, 11.238], [2.125, 7.954, 14.271], [2.278, 1.726, 18.469], [6.357, 5.586, 11.255], [3.533, 9.185, 14.404], [9.024, 8.182, 15.646], [0.821, 1.545, 16.865]]}, "structure_after_r2SCAN": {"cell_angstrom": [10.5, 10.5, 28.0], "elements": "Si O O Si Si Si Si O O Si Si O Si O O O O O O Si O O Si O O O O Si O Si O Si O O O O O O Si O O O Si O Si O Si Si O Si O Si Si O O Si O O O O O O O Si O Si O O O O O O O O O Hf Hf Hf O O O Hf O Hf O Hf O Hf Hf Hf O O O Hf O O Hf Hf O O Hf Hf O O O Hf O O Hf O O Hf O O O O O Hf Hf O O Hf O O Hf O O Hf Hf O O O O O O O O O O O Hf O O O Ti Pa O O O O O Ti O O O O Pa", "tags": "0001100000110101011101100110010111110111010011111000110111100100101010101212122222122221221121121121212111221112112121221122122221112112112111221111111111111", "positions_angstrom": [[0.76, 0.581, 5.914], [4.452, 4.374, 8.08], [8.65, 3.185, 6.803], [2.3, 3.543, 11.855], [9.97, 4.474, 10.583], [4.683, 7.5, 6.613], [5.706, 1.906, 6.006], [0.191, 9.733, 6.621], [2.17, 0.05, 5.262], [8.631, 1.666, 6.214], [6.019, 6.971, 10.514], [4.407, 6.981, 10.303], [9.533, 9.768, 7.763], [7.138, 6.921, 14.414], [4.379, 6.017, 6.001], [4.24, 5.761, 16.797], [1.183, 1.844, 6.839], [1.994, 8.289, 9.739], [6.658, 4.548, 15.519], [7.135, 4.244, 11.813], [5.341, 3.475, 5.742], [5.695, 10.196, 9.44], [6.301, 1.66, 12.998], [3.704, 10.429, 7.517], [3.813, 7.754, 7.969], [1.64, 0.091, 10.813], [10.187, 6.027, 11.015], [9.352, 4.511, 7.407], [2.787, 3.875, 6.103], [8.759, 6.882, 14.658], [4.206, 8.718, 5.623], [6.382, 5.522, 14.259], [10.342, 9.919, 9.126], [1.831, 9.881, 17.568], [6.159, 2.96, 11.986], [4.134, 10.155, 11.535], [7.197, 1.58, 5.464], [6.26, 8.393, 11.285], [3.169, 4.399, 9.159], [6.579, 0.463, 11.912], [8.646, 0.603, 7.456], [3.369, 4.133, 10.739], [1.56, 3.396, 7.051], [2.054, 3.38, 8.596], [3.143, 7.253, 9.318], [9.823, 1.751, 15.206], [10.521, 7.231, 12.051], [3.077, 0.782, 10.992], [1.541, 7.274, 12.622], [7.62, 7.162, 7.762], [9.89, 1.242, 5.221], [4.726, 0.668, 8.547], [5.691, 9.904, 11.068], [2.746, 1.982, 12.001], [8.622, 8.436, 7.759], [0.853, 9.334, 10.219], [7.013, 6.906, 9.236], [3.761, 1.389, 9.638], [2.34, 1.12, 15.336], [9.582, 4.357, 9.003], [0.354, 4.46, 6.772], [10.354, 8.642, 11.277], [4.675, 0.869, 5.287], [4.265, 4.461, 6.456], [0.771, 3.691, 11.202], [3.661, 10.243, 5.891], [2.428, 5.842, 9.047], [8.454, 5.859, 7.178], [9.434, 7.246, 13.229], [5.608, 1.663, 7.624], [4.821, 5.491, 13.979], [6.298, 7.531, 6.875], [10.213, 4.732, 19.158], [6.495, 1.505, 22.741], [10.035, 3.555, 16.933], [5.056, 1.504, 21.215], [3.258, 4.782, 15.082], [10.312, 4.999, 21.211], [6.169, 10.252, 20.928], [8.939, 4.998, 22.679], [3.643, 6.759, 20.735], [10.307, 1.503, 21.212], [7.44, 8.741, 18.942], [5.054, 8.505, 21.22], [3.641, 10.257, 20.732], [7.642, 10.252, 22.313], [8.901, 3.243, 20.727], [3.581, 6.634, 18.52], [7.645, 6.751, 22.313], [7.645, 3.248, 22.311], [10.099, 1.547, 18.875], [2.321, 4.973, 18.918], [3.683, 8.509, 22.693], [0.799, 5.19, 17.58], [7.62, 4.902, 18.863], [8.895, 6.753, 20.728], [3.486, 10.316, 18.545], [6.114, 1.532, 17.525], [1.243, 8.504, 22.74], [2.181, 3.746, 16.64], [2.392, 6.753, 22.317], [8.796, 3.228, 18.664], [6.178, 3.252, 20.92], [7.565, 2.969, 16.976], [6.827, 6.756, 17.33], [3.473, 3.349, 18.548], [0.928, 3.251, 20.92], [6.5, 4.999, 22.74], [8.54, 3.494, 15.247], [4.572, 0.225, 16.79], [4.868, 4.987, 19.123], [2.394, 3.251, 22.314], [2.106, 6.302, 15.157], [10.019, 8.659, 18.98], [0.921, 6.753, 20.927], [4.282, 8.51, 18.924], [0.919, 10.254, 20.926], [8.28, 6.962, 18.657], [2.39, 10.254, 22.317], [8.935, 8.503, 22.683], [1.842, 7.11, 17.671], [0.375, 8.417, 17.066], [3.685, 1.504, 22.689], [3.65, 3.25, 20.731], [6.147, 4.96, 17.446], [6.17, 6.754, 20.929], [1.248, 5.001, 22.74], [10.306, 8.504, 21.213], [5.061, 5.001, 21.216], [7.557, 1.94, 14.038], [7.466, 4.647, 13.344], [9.859, 6.618, 17.413], [8.891, 10.254, 20.726], [4.775, 1.456, 19.093], [2.439, 4.129, 13.349], [6.495, 8.502, 22.743], [4.997, 1.382, 13.949], [6.971, 9.711, 14.216], [1.242, 1.507, 22.741], [7.406, 0.16, 16.805], [8.585, 10.275, 18.634], [4.899, 3.145, 17.115], [3.688, 5.002, 22.685], [8.935, 1.498, 22.686], [3.913, 0.287, 15.006], [8.512, 10.317, 14.984], [0.984, 8.793, 15.086], [9.885, 10.29, 16.887], [7.47, 1.521, 19.035], [9.265, 5.389, 15.098], [8.584, 3.878, 11.22], [2.193, 7.898, 14.234], [2.313, 1.706, 18.437], [6.389, 5.573, 11.259], [3.596, 9.138, 14.388], [9.076, 8.163, 15.626], [0.862, 1.537, 16.838]]}, "run_times": ["melt and quench of 2 cells with the learned potential PET-MAD, 64 runs (157 atoms): 2,881 to 5,072 s each on 4 vCPUs (AMD EPYC, Intel Xeon).", "r²SCAN relaxation, 128 runs (157 atoms): 194 to 1,286 s each on 16 vCPUs (AMD EPYC, Intel Xeon).", "HSE06 single point, 4 runs (157 atoms): 409 to 692 s each on 16 vCPUs (AMD EPYC)."]}